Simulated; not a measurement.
{"formula": "YTaGe", "space_group": "I4/mmm", "property": "orbital make-up of the electronic states", "method": {"name": "r²SCAN, with Löwdin's projections of the states", "program": "our DFT code", "known_error": "In our tests on 61 crystals, our DFT code and VASP agreed within 0.05 eV on a centre and 1 point on a share nine times in ten, but another choice of orbitals often changes a share by 10 to 60% of itself, and typically moves a centre by 0.1 eV, or by 0.3 for an early metal's d and 0.7 for a metal's p."}, "notes": ["Our DFT code projects the states on free atoms' orbitals, made orthogonal by Löwdin's method, and our own script averages over energy, so counts and shares are approximate.", "A shell's centre is the mean energy of the middle 80% of its filled states, over all its element's atoms, and its marks are the means around their 10% and 90% points. Its count includes its share of the bonds, so a formally empty shell has one too.", "Energies are from the Fermi level, and states are counted down to −17 eV. A shell may have gaps between its marks, so its centre is a mean and needn't be a level. Weight in a distant band can pull a mark far out, and the centre too.", "Densities of states are of both spins, and are converged to about 5%, except beside narrow peaks and in dips. Those at the Fermi level are averaged over about 0.1 eV, so beside a steep edge they take in its tail.", "The rest of the states lies in shells that aren't named, such as most elements' outer s, or in no orbital, as between the atoms. Most metals' empty p shells aren't projected on, so their neighbours' counts and shares take in part of that weight.", "The d shell of Y is wide enough to take in part of the neighbours' states, so its weight in the filled states and at the Fermi level can be too high.", "These states are calculated without spin–orbit coupling, which would split Ta 5d.", "The remaining notes are on the crystal's structure and ground state.", "r²SCAN can give a metal moments that are too large, or that the real one lacks, and can choose the wrong order."], "caution": "The crystal's structure or ground state is in some doubt; see the notes after the results.", "values": {"filled_shells": {"Y 4d": {"electrons_per_atom": 2.1, "centre_eV": -1.84, "lower_mark_eV": -6.3, "upper_mark_eV": -0.3}, "Ta 5d": {"electrons_per_atom": 4.0, "centre_eV": -1.92, "lower_mark_eV": -4.9, "upper_mark_eV": -0.4}, "Ge 4s": {"electrons_per_atom": 1.3, "centre_eV": -8.85, "lower_mark_eV": -9.7, "upper_mark_eV": -6.2}, "Ge 4p": {"electrons_per_atom": 3.1, "centre_eV": -2.66, "lower_mark_eV": -4.5, "upper_mark_eV": -1.1}}, "states_at_the_fermi_level_per_eV_per_atom": 0.54, "mean_states_per_eV_per_atom_in_ranges_from_the_fermi_level": {"−1.5 to 0 eV": 0.69, "−0.3 to 0 eV": 0.73, "0 to 0.3 eV": 0.41, "0 to 1.5 eV": 0.45}, "shares_at_the_fermi_level_percent": {"Ta 5d": 46, "Y 4d": 32, "Ge 4p": 12, "the rest": 10}, "states_at_the_fermi_level_per_eV_per_atom_of_its_element": {"Y 4d": 0.52, "Ta 5d": 0.74, "Ge 4s": 0.007, "Ge 4p": 0.19}}, "structure": {"cell": {"a": 4.001, "c": 15.821}, "sites": [["Y", "4e", 0, 0, 0.1752], ["Ta", "4c", 0, 0.5, 0], ["Ge", "4e", 0, 0, 0.3771]], "relaxed_in": "r²SCAN", "starting_structure": "a calculated one from the Alexandria database"}, "ground_state": {"method": "r²SCAN", "program": "our DFT code", "energy_above_hull_meV_per_atom": 37, "magnetic_order": "antiferromagnetic"}, "notes_on_the_results": {"notes": ["Within 1.5 eV of the Fermi level the density of states, per eV and atom and averaged over about 0.1 eV, is highest (1.12) at −0.45 eV. It stays above half of that from −0.93 to −0.03 eV. Within 1.5 eV of the Fermi level it is lowest (0.29) at +1.15 eV.", "The remaining notes are on the crystal's structure and ground state.", "Another structure of this formula, one from OQMD in space group P4/nmm, lies 32 meV per atom below the crystal."]}, "run_times": {"this_property": ["Our DFT code, r²SCAN single point with density of states (12 atoms, 243 k-points, 1,280-point k-mesh for the density of states, spin-polarised): 43 s on 16 vCPUs (Intel Xeon)."]}}